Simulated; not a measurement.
{"formula": "TlUGeO5", "space_group": "C2/c", "property": "relaxed structure and formation energy", "method": {"name": "r²SCAN+U (U = 1 eV on uranium)", "program": "dft", "known_error": "On oxides and halides of Ce and uranium in our tests, it missed measured formation enthalpies by 0.04 eV per atom on average."}, "notes": ["A learned potential took the relaxation's first steps, and DFT finished it. No distortion of lower symmetry was looked for, except any that an order of spins or orbitals brings, so the crystal may be unstable against one.", "The values with spin–orbit coupling rest on a further run, with no atom moved and the spins started along c. All the others leave it out.", "The hull is built from a list of measured and predicted phases of these elements, in the same method. Most of those were relaxed by a learned potential and then loosely by DFT, which in a few left the potential's cell as it was.", "The energies of the metals with a U, and of O₂, F₂ and Cl₂, each have a shift that is fitted to measured formation enthalpies.", "A label such as O1 counts that element's sites, in the structure's order.", "Our list of phases has no other structure of this formula, so none was compared.", "The moments on uranium are the spins alone, without the orbital moment, which opposes the spin and is usually as large or larger. The real moments on uranium, and their order, may be quite different, or they may vanish.", "Uranium has no stable isotope, so this crystal is radioactive.", "The formation energy isn't corrected for spin–orbit coupling.", "In our tests on UO₂, CeO₂ and CeF₃, the gap in r²SCAN+U was about 1 to 3 eV too narrow (against the measured gaps in Chen and Kaltsoyannis, J. Phys. Chem. C 126, 11426, 2022; Lukens et al., Chemical Science, 2023; and Itoh et al., Journal of Luminescence, 2009).", "With spin–orbit coupling a gap in r²SCAN+U is usually too narrow, so it needn't be nearer the real one than the gap without.", "r²SCAN+U can choose the wrong magnetic order, or give one to a crystal that really has none."], "caution": "Some of these results are doubtful; see the notes after them.", "structure": {"cell": {"a": 7.443, "b": 9.814, "c": 8.027, "beta": 115.9}, "sites": [["Tl", "4e", 0, 0.3325, 0.25], ["U", "4a", 0, 0, 0], ["Ge", "4e", 0, 0.6887, 0.25], ["O", "4e", 0, 0.0605, 0.25], ["O", "8f", 0.0818, 0.2054, 0.6183], ["O", "8f", 0.1965, 0.419, 0.8933]], "relaxed_in": "r²SCAN+U (U = 1 eV on uranium)", "before_relaxation": {"source": "a calculated one from the Alexandria database", "space_group": "C2/c", "cell": {"a": 7.546, "b": 9.889, "c": 8.117, "beta": 116.14}, "sites": [["Tl", "4e", 0, 0.3309, 0.25], ["U", "4a", 0, 0, 0], ["Ge", "4e", 0, 0.6877, 0.25], ["O", "4e", 0, 0.0568, 0.25], ["O", "8f", 0.0775, 0.2056, 0.6154], ["O", "8f", 0.1982, 0.4212, 0.8896]]}}, "values": {"formation_energy_eV_per_atom": -2.41, "energy_above_hull_meV_per_atom": 24, "band_gap_eV": 2.43, "gap_is_direct": true, "least_direct_gap_eV": 2.43, "density_g_per_cm3": 7.49, "volume_Å3_per_atom": 16.48, "magnetic_order": "antiferromagnetic", "kind_of_order_is_decided_in_this_method": true, "net_moment_μB_per_formula_unit": 0.0, "band_gap_with_spin_orbit_eV": 2.17, "dimensions_of_bonding": 3, "is_polar": false, "nearest_neighbours_Å": {"Ge–O": 1.76, "U–O": 2.09, "Tl–O": 2.67}, "neighbours": {"Tl": "7 O at 2.67 to 3.02 Å", "U": "6 O (2 at 2.09, 2 at 2.19 and 2 at 2.20 Å) [UO₆ octahedron, angles 83 to 97°]", "Ge": "4 O (2 at 1.76 and 2 at 1.77 Å) [GeO₄ tetrahedron]", "O1": "2 U at 2.09 Å (147° apart) and 1 Tl at 2.67 Å", "O2": "1 Ge at 1.77 Å, 1 U at 2.20 Å and 2 Tl at 2.84 and 3.02 Å", "O3": "1 Ge at 1.76 Å, 1 U at 2.19 Å and 1 Tl at 2.82 Å"}, "shortest_distances_of_other_pairs_Å": {"Tl–Ge": 3.5, "U–Ge": 3.66, "Tl–U": 3.75}, "lowest_mixture_of_other_formulas": [{"formula": "TlUO3", "space_group": "Pm-3m", "share_of_atoms": 0.625, "formation_energy_eV_per_atom": -2.745, "structure_is_from": "the Materials Project"}, {"formula": "GeO2", "space_group": "P4_2/mnm", "share_of_atoms": 0.375, "formation_energy_eV_per_atom": -1.917, "structure_is_from": "the Materials Project"}], "energy_above_that_mixture_meV_per_atom": 24}, "notes_on_the_results": {"notes": ["Through its 7 O, Tl shares edges with 2 Tl, 4 U and 1 Ge, and corners with 4 Ge. Through its 6 O, U shares edges with 4 Tl, and corners with 2 U (U–O–U 147°) and 4 Ge. Through its 4 O, Ge shares an edge with 1 Tl, and corners with 4 Tl and 4 U.", "The formation energy is relative to hcp Tl, uranium's fitted energy, diamond Ge and O₂'s fitted energy.", "Occupations of the f shells' natural orbitals, out of 1 for each spin, with U = 1 eV on uranium: U, majority 1.00, 0.26, 0.21, 0.17, 0.09, 0.08, 0.06 and minority 0.20, 0.16, 0.13, 0.08 × 2, 0.06, 0.00. These 5f orbitals are found without spin–orbit coupling, which would mix them, so the real states are combinations of them.", "The electrons with a U may settle in several states, and this is the lowest that a search found in this cell.", "The band gap is direct, at the zone-boundary point k = (0.5, 0.5, 0). Here k is in the reciprocal axes of the conventional cell."]}, "run_times": {"relaxation_and_ground_state": ["The learned potential PET-OMat, first guess at the structure, which DFT may not use (16 atoms): 7 s on 4 vCPUs (AMD EPYC).", "r²SCAN+U single point, 14 runs: from 32 s (16 atoms, 24 k-points, light settings) to 82 s (32 atoms, 12 k-points, spin-polarised, light settings) on 4 vCPUs (Intel Xeon), summing to 11 min.", "r²SCAN+U single point, 4 runs (spin-polarised): from 28 s (32 atoms, 18 k-points, light settings) to 2.4 min (16 atoms, 180 k-points) on 16 vCPUs (Intel Xeon), summing to 4.0 min.", "r²SCAN+U search for the lowest filling of the orbitals, 2 runs (16 atoms, 12 k-points, spin-polarised, light settings): 32 s to 2.2 min each on 4 vCPUs (Intel Xeon).", "r²SCAN+U relaxation (16 atoms, 36 k-points, spin-polarised, 9 steps): 2.1 min on 16 vCPUs (Intel Xeon).", "r²SCAN+U single point with band energies, 4 runs (16 atoms, spin-polarised): from 19 s (24 k-points, bands at 18 k-points) to 2.1 min (180 k-points, bands at 179 k-points) on 16 vCPUs (Intel Xeon), summing to 5.1 min.", "r²SCAN+U+SOC single point with band energies, 2 runs (16 atoms, 24 k-points): 2.3 min (bands at 18 k-points) and 8.6 min (with a search for the band edges over many further k-points) on 16 vCPUs (Intel Xeon).", "Together these used 6.9 vCPU-hours."]}}